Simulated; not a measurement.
{"formula": "Bi2GeO5", "space_group": "Pnma", "property": "band gap", "method": {"name": "HSE06, without phonons or spin–orbit coupling, but for the values that name the coupling", "program": "dft", "known_error": "In our tests on 56 compounds of Tl, Pb or Bi, HSE06 without spin–orbit coupling missed the measured gap by 0.5 eV on average, and was usually too wide."}, "notes": ["The change that spin–orbit coupling makes to the gap is from HSE06 made self-consistent with it.", "HSE06's band edges weren't searched for again with the coupling, so its gap with that may really be narrower.", "In our tests on 16 gaps under 4 eV, HSE06 with the coupling was 0.2 eV narrower than measured on average, and it can be 1 eV narrower in an ionic crystal.", "Coordinates of k are in the reciprocal axes of the conventional cell.", "The remaining notes are on the crystal's structure and ground state.", "A real form can lie above another if it is made at high pressure or temperature. DFT can also misrank two forms, as r²SCAN puts rutile above anatase, and hcp Co above bcc."], "caution": "The crystal's structure or ground state is in some doubt; see the notes after the results.", "structure": {"cell": {"a": 11.172, "b": 3.924, "c": 10.954}, "sites": [["Bi", "4c", 0.0678, 0.25, 0.2123], ["Bi", "4c", 0.1425, 0.25, 0.5448], ["Ge", "4c", 0.2124, 0.25, 0.8569], ["O", "4c", 0.0091, 0.25, 0.3963], ["O", "4c", 0.0636, 0.25, 0.8098], ["O", "4c", 0.2549, 0.25, 0.0148], ["O", "4c", 0.2611, 0.25, 0.369], ["O", "4c", 0.3199, 0.25, 0.7363]], "relaxed_in": "r²SCAN", "starting_structure": "a calculated one from the Materials Project"}, "values": {"band_gap_eV": 3.62, "gap_type": "indirect", "valence_top_at": "zone-boundary point k = (0, 0.5, 0)", "conduction_bottom_at": "Γ", "least_direct_gap_eV": 4.17, "least_direct_gap_at": "Γ", "band_gap_with_spin_orbit_eV": 3.24, "least_direct_gap_with_spin_orbit_eV": 3.82}, "measured": ["Measured on Bi2GeO5 (orthorhombic, Cmc21): optical gap 3.35 eV (powder, nanostructure, from absorption edge near 370 nm, nanosheet microflowers, UV-vis diffuse reflectance)."], "ground_state": {"method": "r²SCAN", "program": "dft", "energy_above_hull_meV_per_atom": 52, "band_gap_eV": 2.87, "band_gap_with_spin_orbit_eV": 2.51, "magnetic_order": "none"}, "notes_on_the_results": {"notes": ["The remaining notes are on the crystal's structure and ground state.", "Another structure of this formula, one from the Materials Project in space group Cmc2_1, lies 44 meV per atom below the crystal.", "The ground state's band edges weren't searched for again with spin–orbit coupling, so its gap with that may be too wide."]}, "run_times": {"this_property": ["HSE06 single point with band energies (32 atoms, 24 k-points, bands at 4 k-points): 33 s on 32 vCPUs (AMD EPYC).", "HSE06 single point with band energies (32 atoms, 12 k-points, bands at 2 k-points): 34 s on 16 vCPUs (AMD EPYC).", "HSE06+SOC single point with band energies (32 atoms, 12 k-points, bands at 2 k-points): 2.6 min on 32 vCPUs (AMD EPYC).", "Together these used 1.9 vCPU-hours."]}}